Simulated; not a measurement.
{"formula": "CsSmP4O12", "space_group": "P2_1/c", "property": "Bader charges", "method": {"name": "r²SCAN, with Bader's analysis of the density", "program": "our DFT code", "known_error": "In our tests on ten compounds of lanthanides with 4f in the core, our DFT code's charge on the lanthanide was 0.03 to 0.08 e higher than VASP's, and no other element's differed by more."}, "notes": ["Sites are numbered by element in the order of the structure's list, and are given only where an element's atoms differ by 0.05 e or more.", "A Bader charge is not an oxidation state: in a salt it's usually smaller, and in an alloy it also counts how the atoms share the space.", "Our own script averages the atoms' charges, and gives any maximum of the density on a bond between two like atoms of a non-metal or metalloid to those atoms.", "The remaining notes are on the crystal's structure and ground state.", "Sm is calculated as trivalent, with its 4f electrons held in the core, so their moment and levels are left out. Its PAW file is pslibrary's, regenerated with an added f projector that was set by agreement with VASP.", "Sm's empty 4f level may really lie below the conduction band, and narrow the gap.", "The gap in r²SCAN is usually too narrow, unless a real 4f level lies inside it."], "structure": {"cell": {"a": 10.403, "b": 8.998, "c": 12.971, "beta": 123.85}, "sites": [["Cs", "4e", 0.2232, 0.0639, 0.0407], ["Sm", "4e", 0.3168, 0.7266, 0.8187], ["P", "4e", 0.0313, 0.0283, 0.2858], ["P", "4e", 0.1993, 0.6058, 0.0263], ["P", "4e", 0.3265, 0.1743, 0.3665], ["P", "4e", 0.3867, 0.0933, 0.7419], ["O", "4e", 0.0431, 0.5423, 0.905], ["O", "4e", 0.0768, 0.5824, 0.7258], ["O", "4e", 0.1244, 0.5966, 0.2939], ["O", "4e", 0.1598, 0.1579, 0.3469], ["O", "4e", 0.1616, 0.7081, 0.0961], ["O", "4e", 0.2669, 0.0491, 0.5997], ["O", "4e", 0.2788, 0.2068, 0.7575], ["O", "4e", 0.2991, 0.6627, 0.9863], ["O", "4e", 0.3712, 0.0337, 0.3342], ["O", "4e", 0.4232, 0.5381, 0.3234], ["O", "4e", 0.4296, 0.2453, 0.4898], ["O", "4e", 0.4832, 0.6784, 0.7462]], "relaxed_in": "r²SCAN", "starting_structure": "a calculated one from the Materials Project"}, "values": {"mean_charges_e": {"Cs": 0.91, "Sm": 2.4, "P": 3.87, "O": -1.57}, "charges_of_unlike_sites_e": {"O1": -1.59, "O2": -1.55, "O3": -1.55, "O4": -1.61, "O5": -1.55, "O6": -1.61, "O7": -1.6, "O8": -1.55, "O9": -1.55, "O10": -1.55, "O11": -1.54, "O12": -1.55}, "mean_basin_volumes_Å3": {"Cs": 35.2, "Sm": 14.8, "P": 2.9, "O": 15.7}}, "ground_state": {"method": "r²SCAN", "program": "our DFT code", "energy_above_hull_meV_per_atom": 0, "magnetic_order_without_4f_moments": "none"}, "run_times": {"this_property": ["Our DFT code, r²SCAN single point with Bader charges (72 atoms, 48 k-points): 1.7 min on 16 vCPUs (AMD EPYC)."]}}